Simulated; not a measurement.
{"material": "amorphous Sc₁O₁.₂₉N₀.₁₄ on 4H-SiC", "family": "amorphous insulators on GaN and silicon carbide", "design": {"channel": "4H-SiC", "host": "Sc", "guest": null, "share": 0.4, "nitrogen": 0.1}, "what": "one periodic stack of amorphous Sc₁O₁.₂₉N₀.₁₄ and 4H-SiC(0001), with two interfaces", "formula": "Sc41C120H24N7O63Si120", "method": "Quenched from the melt with the learned potential PET-MAD, and partly relaxed in r²SCAN with the channel's inner planes held. The barriers use this stack's line-up, HSE06 edges for the channel, and dielectric-dependent PBE0 edges for the vibrating glass. The channel is two mirrored halves, whose backs are capped with hydrogen and face each other across a gap.", "check_against_measurements": {"summary": "Barriers for holes were compared with 18 photoemission values from three groups, mostly of simple oxides on GaN. A change of insulator within one group's values was 0.63 eV off, against 1.03 eV for predicting no change, but among the metal oxides alone it was hardly better than predicting no change. Barriers for electrons failed the same check (1.6 eV off, no better than no change), and oxynitrides, the interface's own dipole and the other properties are unchecked.", "properties": {"barrier for holes": {"bar": "missed, with an error in a change of 0.63 eV, where 0.5 was allowed and predicting no change gives 1.03", "least_change_taken_as_resolved": "0.65 eV"}}, "failed": {"barrier for electrons": "an error in a change of 1.63 eV, against a bar of 0.50 and 1.60 for predicting no change"}}, "known_limit": "Against 12 measured cases on GaN and SiC, ten of this method's conduction edges were within about 0.8 eV, as often high as low. MgO's was about 3 eV too low, and that of an oxide of Al and Ti 1.5 eV too high. So a change in the barrier for electrons between insulators was no better than predicting none.", "caveats": ["By our own rule, a cell is partly crystallised if its cations' strongest Bragg peak is over half a perfect crystal's. Glassy ones have 0.15 to 0.4 of it, and some lie between.", "The hybrid's gaps of these glasses can miss those of real films by about 2 eV either way. Silica's is 9.9 eV against a measured 8.9 (Afanas'ev and Stesmans, 2000), and MgO's barriers on GaN are 2.3 eV for holes and 0.1 for electrons, against a measured 1.2 and 2.8 (Supardan and colleagues, 2019)."], "quench_ps": 13.8, "partly_crystallised": false, "strongest_bragg_peak_of_the_cations": 0.316, "barriers_ev": {"electrons": 0.479, "holes": 1.439}, "r2scan_gap_at_one_k_point_ev": 1.676, "largest_force_left_ev_angstrom": 0.057, "structure_from_learned_potential": {"lattice_angstrom": [[9.228, 5.328, 0.0], [-9.228, 5.328, 0.0], [0.0, 0.0, 43.778]], "sites_fractional": [["Si", 0.002, 0.5103, 0.6273], ["Si", 0.1682, 0.8394, 0.6249], ["Si", 0.0007, 0.0059, 0.6263], ["Si", 0.1668, 0.3381, 0.6272], ["Si", 0.3328, 0.6717, 0.6258], ["Si", 0.336, 0.1737, 0.625], ["Si", 0.4994, 0.5073, 0.6263], ["Si", 0.6644, 0.8361, 0.6269], ["Si", 0.5008, 0.0069, 0.6275], ["Si", 0.6682, 0.3443, 0.6293], ["Si", 0.8342, 0.6773, 0.6247], ["Si", 0.831, 0.173, 0.6275], ["C", 0.1677, 0.6722, 0.6115], ["C", 0.335, 0.0058, 0.6116], ["C", 0.1668, 0.1714, 0.6119], ["C", 0.332, 0.5043, 0.612], ["C", 0.5001, 0.8387, 0.6124], ["C", 0.5019, 0.3409, 0.6123], ["C", 0.6654, 0.6719, 0.6113], ["C", 0.8326, 0.0047, 0.6132], ["C", 0.6668, 0.1746, 0.6129], ["C", 0.8346, 0.5076, 0.6125], ["C", 0.0024, 0.8414, 0.6111], ["C", 0.9996, 0.3395, 0.6133], ["Si", 0.1666, 0.6672, 0.5684], ["Si", 0.334, 0.0009, 0.5685], ["Si", 0.1664, 0.1674, 0.5686], ["Si", 0.3329, 0.5005, 0.5687], ["Si", 0.5002, 0.8344, 0.5689], ["Si", 0.5009, 0.3348, 0.5689], ["Si", 0.666, 0.6673, 0.5684], ["Si", 0.8329, 0.0008, 0.5691], ["Si", 0.6667, 0.1684, 0.5694], ["Si", 0.8332, 0.5005, 0.5691], ["Si", 0.0006, 0.8349, 0.5682], ["Si", 0.9996, 0.3345, 0.5693], ["C", 0.1667, 0.5, 0.5542], ["C", 0.3333, 0.8333, 0.5542], ["C", 0.1667, 1.0, 0.5542], ["C", 0.3333, 0.3333, 0.5542], ["C", 0.5, 0.6667, 0.5542], ["C", 0.5, 0.1667, 0.5542], ["C", 0.6667, 0.5, 0.5542], ["C", 0.8333, 0.8333, 0.5542], ["C", 0.6667, 1.0, 0.5542], ["C", 0.8333, 0.3333, 0.5542], ["C", 0.0, 0.6667, 0.5542], ["C", 0.0, 0.1667, 0.5542], ["Si", 0.1667, 0.5, 0.511], ["Si", 0.3333, 0.8333, 0.511], ["Si", 0.1667, 1.0, 0.511], ["Si", 0.3333, 0.3333, 0.511], ["Si", 0.5, 0.6667, 0.511], ["Si", 0.5, 0.1667, 0.511], ["Si", 0.6667, 0.5, 0.511], ["Si", 0.8333, 0.8333, 0.511], ["Si", 0.6667, 1.0, 0.511], ["Si", 0.8333, 0.3333, 0.511], ["Si", 0.0, 0.6667, 0.511], ["Si", 0.0, 0.1667, 0.511], ["C", 0.1667, 0.6667, 0.4965], ["C", 0.3333, 0.0, 0.4965], ["C", 0.1667, 0.1667, 0.4965], ["C", 0.3333, 0.5, 0.4965], ["C", 0.5, 0.8333, 0.4965], ["C", 0.5, 0.3333, 0.4965], ["C", 0.6667, 0.6667, 0.4965], ["C", 0.8333, 0.0, 0.4965], ["C", 0.6667, 0.1667, 0.4965], ["C", 0.8333, 0.5, 0.4965], ["C", 0.0, 0.8333, 0.4965], ["C", 0.0, 0.3333, 0.4965], ["Si", 0.1667, 0.6667, 0.4534], ["Si", 0.3333, 0.0, 0.4534], ["Si", 0.1667, 0.1667, 0.4534], ["Si", 0.3333, 0.5, 0.4534], ["Si", 0.5, 0.8333, 0.4534], ["Si", 0.5, 0.3333, 0.4534], ["Si", 0.6667, 0.6667, 0.4534], ["Si", 0.8333, 0.0, 0.4534], ["Si", 0.6667, 0.1667, 0.4534], ["Si", 0.8333, 0.5, 0.4534], ["Si", 0.0, 0.8333, 0.4534], ["Si", 0.0, 0.3333, 0.4534], ["C", 1.0, 0.5, 0.4392], ["C", 0.1667, 0.8333, 0.4392], ["C", 0.0, 0.0, 0.4392], ["C", 0.1667, 0.3333, 0.4392], ["C", 0.3333, 0.6667, 0.4392], ["C", 0.3333, 0.1667, 0.4392], ["C", 0.5, 0.5, 0.4392], ["C", 0.6667, 0.8333, 0.4392], ["C", 0.5, 1.0, 0.4392], ["C", 0.6667, 0.3333, 0.4392], ["C", 0.8333, 0.6667, 0.4392], ["C", 0.8333, 0.1667, 0.4392], ["Si", 1.0, 0.5, 0.3959], ["Si", 0.1667, 0.8333, 0.3959], ["Si", 0.0, 0.0, 0.3959], ["Si", 0.1667, 0.3333, 0.3959], ["Si", 0.3333, 0.6667, 0.3959], ["Si", 0.3333, 0.1667, 0.3959], ["Si", 0.5, 0.5, 0.3959], ["Si", 0.6667, 0.8333, 0.3959], ["Si", 0.5, 1.0, 0.3959], ["Si", 0.6667, 0.3333, 0.3959], ["Si", 0.8333, 0.6667, 0.3959], ["Si", 0.8333, 0.1667, 0.3959], ["C", 0.1667, 0.6667, 0.3815], ["C", 0.3333, 0.0, 0.3815], ["C", 0.1667, 0.1667, 0.3815], ["C", 0.3333, 0.5, 0.3815], ["C", 0.5, 0.8333, 0.3815], ["C", 0.5, 0.3333, 0.3815], ["C", 0.6667, 0.6667, 0.3815], ["C", 0.8333, 0.0, 0.3815], ["C", 0.6667, 0.1667, 0.3815], ["C", 0.8333, 0.5, 0.3815], ["C", 0.0, 0.8333, 0.3815], ["C", 0.0, 0.3333, 0.3815], ["H", 0.1667, 0.6667, 0.3571], ["H", 0.3333, 0.0, 0.3571], ["H", 0.1667, 0.1667, 0.3571], ["H", 0.3333, 0.5, 0.3571], ["H", 0.5, 0.8333, 0.3571], ["H", 0.5, 0.3333, 0.3571], ["H", 0.6667, 0.6667, 0.3571], ["H", 0.8333, 0.0, 0.3571], ["H", 0.6667, 0.1667, 0.3571], ["H", 0.8333, 0.5, 0.3571], ["H", 0.0, 0.8333, 0.3571], ["H", 0.0, 0.3333, 0.3571], ["Si", 0.9897, 0.4916, 0.0016], ["Si", 0.1609, 0.8227, 0.0007], ["Si", 0.9983, 0.9954, 0.9994], ["Si", 0.1623, 0.3311, 0.9997], ["Si", 0.3279, 0.6604, 0.9997], ["Si", 0.3286, 0.1603, 0.0001], ["Si", 0.4938, 0.4946, 0.9996], ["Si", 0.6671, 0.834, 0.0018], ["Si", 0.4972, 0.9937, 0.0007], ["Si", 0.66, 0.3245, 0.9992], ["Si", 0.8272, 0.6631, 0.9986], ["Si", 0.8309, 0.1623, 0.0004], ["C", 0.1616, 0.6584, 0.0146], ["C", 0.3289, 0.9938, 0.0138], ["C", 0.1639, 0.1634, 0.0137], ["C", 0.3297, 0.4969, 0.0142], ["C", 0.4952, 0.8272, 0.0144], ["C", 0.4955, 0.3279, 0.0137], ["C", 0.6616, 0.6627, 0.014], ["C", 0.8348, 0.9985, 0.0149], ["C", 0.663, 0.1613, 0.0146], ["C", 0.8247, 0.495, 0.0139], ["C", 0.9965, 0.8283, 0.0139], ["C", 0.9964, 0.3292, 0.0149], ["Si", 0.1659, 0.6651, 0.0578], ["Si", 0.3326, 0.9992, 0.0575], ["Si", 0.1661, 0.1662, 0.0573], ["Si", 0.3329, 0.4998, 0.0575], ["Si", 0.499, 0.832, 0.0577], ["Si", 0.4994, 0.3325, 0.0573], ["Si", 0.6658, 0.6657, 0.0573], ["Si", 0.8342, 0.0001, 0.0578], ["Si", 0.6661, 0.166, 0.0576], ["Si", 0.8313, 0.4991, 0.0573], ["Si", 0.9991, 0.8324, 0.0573], ["Si", 0.9995, 0.3326, 0.0577], ["C", 0.1667, 0.5, 0.0718], ["C", 0.3333, 0.8333, 0.0718], ["C", 0.1667, 1.0, 0.0718], ["C", 0.3333, 0.3333, 0.0718], ["C", 0.5, 0.6667, 0.0718], ["C", 0.5, 0.1667, 0.0718], ["C", 0.6667, 0.5, 0.0718], ["C", 0.8333, 0.8333, 0.0718], ["C", 0.6667, 1.0, 0.0718], ["C", 0.8333, 0.3333, 0.0718], ["C", 0.0, 0.6667, 0.0718], ["C", 0.0, 0.1667, 0.0718], ["Si", 0.1667, 0.5, 0.115], ["Si", 0.3333, 0.8333, 0.115], ["Si", 0.1667, 1.0, 0.115], ["Si", 0.3333, 0.3333, 0.115], ["Si", 0.5, 0.6667, 0.115], ["Si", 0.5, 0.1667, 0.115], ["Si", 0.6667, 0.5, 0.115], ["Si", 0.8333, 0.8333, 0.115], ["Si", 0.6667, 1.0, 0.115], ["Si", 0.8333, 0.3333, 0.115], ["Si", 0.0, 0.6667, 0.115], ["Si", 0.0, 0.1667, 0.115], ["C", 0.1667, 0.6667, 0.1294], ["C", 0.3333, 0.0, 0.1294], ["C", 0.1667, 0.1667, 0.1294], ["C", 0.3333, 0.5, 0.1294], ["C", 0.5, 0.8333, 0.1294], ["C", 0.5, 0.3333, 0.1294], ["C", 0.6667, 0.6667, 0.1294], ["C", 0.8333, 0.0, 0.1294], ["C", 0.6667, 0.1667, 0.1294], ["C", 0.8333, 0.5, 0.1294], ["C", 0.0, 0.8333, 0.1294], ["C", 0.0, 0.3333, 0.1294], ["Si", 0.1667, 0.6667, 0.1726], ["Si", 0.3333, 0.0, 0.1726], ["Si", 0.1667, 0.1667, 0.1726], ["Si", 0.3333, 0.5, 0.1726], ["Si", 0.5, 0.8333, 0.1726], ["Si", 0.5, 0.3333, 0.1726], ["Si", 0.6667, 0.6667, 0.1726], ["Si", 0.8333, 0.0, 0.1726], ["Si", 0.6667, 0.1667, 0.1726], ["Si", 0.8333, 0.5, 0.1726], ["Si", 0.0, 0.8333, 0.1726], ["Si", 0.0, 0.3333, 0.1726], ["C", 1.0, 0.5, 0.1868], ["C", 0.1667, 0.8333, 0.1868], ["C", 0.0, 0.0, 0.1868], ["C", 0.1667, 0.3333, 0.1868], ["C", 0.3333, 0.6667, 0.1868], ["C", 0.3333, 0.1667, 0.1868], ["C", 0.5, 0.5, 0.1868], ["C", 0.6667, 0.8333, 0.1868], ["C", 0.5, 1.0, 0.1868], ["C", 0.6667, 0.3333, 0.1868], ["C", 0.8333, 0.6667, 0.1868], ["C", 0.8333, 0.1667, 0.1868], ["Si", 1.0, 0.5, 0.2301], ["Si", 0.1667, 0.8333, 0.2301], ["Si", 0.0, 0.0, 0.2301], ["Si", 0.1667, 0.3333, 0.2301], ["Si", 0.3333, 0.6667, 0.2301], ["Si", 0.3333, 0.1667, 0.2301], ["Si", 0.5, 0.5, 0.2301], ["Si", 0.6667, 0.8333, 0.2301], ["Si", 0.5, 1.0, 0.2301], ["Si", 0.6667, 0.3333, 0.2301], ["Si", 0.8333, 0.6667, 0.2301], ["Si", 0.8333, 0.1667, 0.2301], ["C", 0.1667, 0.6667, 0.2445], ["C", 0.3333, 0.0, 0.2445], ["C", 0.1667, 0.1667, 0.2445], ["C", 0.3333, 0.5, 0.2445], ["C", 0.5, 0.8333, 0.2445], ["C", 0.5, 0.3333, 0.2445], ["C", 0.6667, 0.6667, 0.2445], ["C", 0.8333, 0.0, 0.2445], ["C", 0.6667, 0.1667, 0.2445], ["C", 0.8333, 0.5, 0.2445], ["C", 0.0, 0.8333, 0.2445], ["C", 0.0, 0.3333, 0.2445], ["H", 0.1667, 0.6667, 0.2689], ["H", 0.3333, 0.0, 0.2689], ["H", 0.1667, 0.1667, 0.2689], ["H", 0.3333, 0.5, 0.2689], ["H", 0.5, 0.8333, 0.2689], ["H", 0.5, 0.3333, 0.2689], ["H", 0.6667, 0.6667, 0.2689], ["H", 0.8333, 0.0, 0.2689], ["H", 0.6667, 0.1667, 0.2689], ["H", 0.8333, 0.5, 0.2689], ["H", 0.0, 0.8333, 0.2689], ["H", 0.0, 0.3333, 0.2689], ["O", 0.3259, 0.1524, 0.9614], ["O", 0.822, 0.1939, 0.8427], ["O", 0.6419, 0.2212, 0.9031], ["Sc", 0.4854, 0.6794, 0.6935], ["Sc", 0.1286, 0.1783, 0.758], ["Sc", 0.003, 0.2306, 0.6936], ["O", 0.9554, 0.1896, 0.7821], ["O", 0.0117, 0.5366, 0.6649], ["Sc", 0.1223, 0.0524, 0.8689], ["Sc", 0.6575, 0.348, 0.7575], ["Sc", 0.375, 0.0737, 0.744], ["O", 0.3161, 0.2081, 0.8436], ["O", 0.3221, 0.6626, 0.9608], ["O", 0.1573, 0.2339, 0.8966], ["O", 0.4925, 0.5159, 0.6639], ["O", 0.1413, 0.3775, 0.8475], ["O", 0.2916, 0.0463, 0.9054], ["O", 0.3307, 0.6738, 0.6638], ["O", 0.298, 0.3452, 0.7802], ["Sc", 0.8176, 0.5387, 0.8104], ["Sc", 0.9542, 0.6545, 0.8728], ["O", 0.3239, 0.8756, 0.786], ["N", 0.6701, 0.3597, 0.6689], ["Sc", 0.1548, 0.6912, 0.8052], ["Sc", 0.6523, 0.0351, 0.875], ["Sc", 0.3205, 0.5131, 0.7542], ["O", 0.503, 0.0126, 0.6646], ["O", 0.6766, 0.8568, 0.9649], ["O", 0.8183, 0.8677, 0.785], ["O", 0.8326, 0.1653, 0.9634], ["N", 0.7605, 0.5533, 0.894], ["Sc", 0.6049, 0.3666, 0.8776], ["Sc", 0.9952, 0.2741, 0.8809], ["Sc", 0.8225, 0.3026, 0.9346], ["Sc", 0.9868, 0.4141, 0.7488], ["O", 0.2601, 0.1677, 0.7218], ["N", 0.6539, 0.5086, 0.78], ["O", 0.2056, 0.889, 0.7204], ["Sc", 0.1961, 0.7041, 0.6929], ["Sc", 0.6704, 0.6885, 0.7569], ["Sc", 0.4764, 0.3831, 0.8057], ["O", 0.655, 0.3604, 0.8345], ["O", 0.8233, 0.3602, 0.7859], ["O", 0.1714, 0.8442, 0.6627], ["O", 0.4706, 0.5212, 0.7231], ["O", 0.002, 0.9889, 0.9614], ["N", 0.9948, 0.7043, 0.7873], ["Sc", 0.1799, 0.0159, 0.6873], ["Sc", 0.509, 0.8061, 0.9367], ["O", 0.8246, 0.2483, 0.7244], ["O", 0.9982, 0.5475, 0.8379], ["Sc", 0.0155, 0.7581, 0.7431], ["O", 0.0109, 0.583, 0.7227], ["O", 0.1545, 0.7999, 0.9633], ["O", 0.4532, 0.3907, 0.9039], ["O", 0.1356, 0.748, 0.9031], ["Sc", 0.3168, 0.9133, 0.8773], ["Sc", 0.8347, 0.9446, 0.9283], ["O", 0.9719, 0.4819, 0.9641], ["Sc", 0.1151, 0.9168, 0.933], ["O", 0.1239, 0.357, 0.731], ["O", 0.1608, 0.0233, 0.781], ["N", 0.6438, 0.7565, 0.9106], ["Sc", 0.6431, 0.1817, 0.8136], ["Sc", 0.2981, 0.3046, 0.9361], ["Sc", 0.4821, 0.1206, 0.934], ["O", 0.6556, 0.0189, 0.7874], ["O", 0.4835, 0.0396, 0.8462], ["O", 0.0046, 0.428, 0.908], ["Sc", 0.8224, 0.8573, 0.6953], ["Sc", 0.4678, 0.8456, 0.7593], ["O", 0.9843, 0.0283, 0.8381], ["O", 0.5368, 0.2603, 0.7209], ["O", 0.8489, 0.7112, 0.8406], ["O", 0.8264, 0.1069, 0.9045], ["Sc", 0.4465, 0.3495, 0.6943], ["O", 0.3359, 0.1763, 0.6629], ["O", 0.8268, 0.1733, 0.6656], ["O", 0.6553, 0.8444, 0.7269], ["O", 0.1694, 0.3379, 0.9627], ["O", 0.1379, 0.5155, 0.7837], ["O", 0.8398, 0.7004, 0.6618], ["O", 0.8173, 0.6669, 0.9616], ["O", 0.4733, 0.9212, 0.9043], ["Sc", 0.3197, 0.0442, 0.8118], ["O", 0.5379, 0.0264, 0.7328], ["O", 0.1644, 0.89, 0.8442], ["O", 0.4829, 0.6783, 0.7764], ["O", 0.5105, 0.5175, 0.8463], ["Sc", 0.9838, 0.8725, 0.8083], ["O", 0.6584, 0.8234, 0.6648], ["Sc", 0.7746, 0.0576, 0.7474], ["Sc", 0.0014, 0.3555, 0.8143], ["Sc", 0.6411, 0.1686, 0.692], ["O", 0.1628, 0.329, 0.6645], ["O", 0.4817, 0.4816, 0.9622], ["Sc", 0.8419, 0.551, 0.6878], ["Sc", 0.6546, 0.583, 0.9302], ["O", 0.0027, 0.0061, 0.6651], ["O", 0.4947, 0.9835, 0.963], ["O", 0.671, 0.8865, 0.8504], ["O", 0.6507, 0.3027, 0.9613], ["O", 0.3366, 0.6918, 0.7248], ["O", 0.978, 0.9099, 0.9015], ["Sc", 0.1288, 0.6092, 0.9361], ["Sc", 0.8027, 0.0047, 0.8154], ["N", 0.4888, 0.1963, 0.7853], ["Sc", 0.6762, 0.706, 0.8643], ["Sc", 0.3193, 0.3765, 0.8643], ["N", 0.8263, 0.7025, 0.7222], ["O", 0.945, 0.0562, 0.7227]]}, "structure_after_r2scan": {"lattice_angstrom": [[9.228, 5.328, 0.0], [-9.228, 5.328, 0.0], [0.0, 0.0, 43.778]], "sites_fractional": [["Si", 0.0048, 0.5068, 0.6268], ["Si", 0.1697, 0.8345, 0.6248], ["Si", 0.0035, 0.0021, 0.6264], ["Si", 0.1679, 0.3348, 0.6268], ["Si", 0.3365, 0.6687, 0.6257], ["Si", 0.3367, 0.1698, 0.6248], ["Si", 0.5003, 0.5023, 0.6259], ["Si", 0.6669, 0.8323, 0.6272], ["Si", 0.5023, 0.0033, 0.6272], ["Si", 0.6703, 0.3406, 0.6294], ["Si", 0.8353, 0.6726, 0.625], ["Si", 0.8343, 0.1692, 0.6273], ["C", 0.1705, 0.669, 0.6113], ["C", 0.336, 0.0023, 0.6116], ["C", 0.1683, 0.1685, 0.6118], ["C", 0.3337, 0.5011, 0.6118], ["C", 0.5029, 0.8363, 0.6125], ["C", 0.5032, 0.3368, 0.6123], ["C", 0.6669, 0.6683, 0.6114], ["C", 0.8348, 0.0013, 0.6134], ["C", 0.6691, 0.1714, 0.6131], ["C", 0.8363, 0.5043, 0.6126], ["C", 0.0034, 0.8371, 0.6113], ["C", 0.001, 0.3364, 0.6129], ["Si", 0.1672, 0.6667, 0.5684], ["Si", 0.334, 0.0003, 0.5685], ["Si", 0.1666, 0.1668, 0.5686], ["Si", 0.3331, 0.4999, 0.5687], ["Si", 0.5007, 0.834, 0.569], ["Si", 0.5011, 0.334, 0.5689], ["Si", 0.6663, 0.6668, 0.5685], ["Si", 0.8333, 1.0, 0.5692], ["Si", 0.6672, 0.168, 0.5694], ["Si", 0.8334, 0.5, 0.5691], ["Si", 0.0007, 0.8342, 0.5683], ["Si", 0.9998, 0.3339, 0.5692], ["C", 0.1667, 0.5, 0.5542], ["C", 0.3333, 0.8333, 0.5542], ["C", 0.1667, 1.0, 0.5542], ["C", 0.3333, 0.3333, 0.5542], ["C", 0.5, 0.6667, 0.5542], ["C", 0.5, 0.1667, 0.5542], ["C", 0.6667, 0.5, 0.5542], ["C", 0.8333, 0.8333, 0.5542], ["C", 0.6667, 1.0, 0.5542], ["C", 0.8333, 0.3333, 0.5542], ["C", 0.0, 0.6667, 0.5542], ["C", 0.0, 0.1667, 0.5542], ["Si", 0.1667, 0.5, 0.511], ["Si", 0.3333, 0.8333, 0.511], ["Si", 0.1667, 1.0, 0.511], ["Si", 0.3333, 0.3333, 0.511], ["Si", 0.5, 0.6667, 0.511], ["Si", 0.5, 0.1667, 0.511], ["Si", 0.6667, 0.5, 0.511], ["Si", 0.8333, 0.8333, 0.511], ["Si", 0.6667, 1.0, 0.511], ["Si", 0.8333, 0.3333, 0.511], ["Si", 0.0, 0.6667, 0.511], ["Si", 0.0, 0.1667, 0.511], ["C", 0.1667, 0.6667, 0.4965], ["C", 0.3333, 0.0, 0.4965], ["C", 0.1667, 0.1667, 0.4965], ["C", 0.3333, 0.5, 0.4965], ["C", 0.5, 0.8333, 0.4965], ["C", 0.5, 0.3333, 0.4965], ["C", 0.6667, 0.6667, 0.4965], ["C", 0.8333, 0.0, 0.4965], ["C", 0.6667, 0.1667, 0.4965], ["C", 0.8333, 0.5, 0.4965], ["C", 0.0, 0.8333, 0.4965], ["C", 0.0, 0.3333, 0.4965], ["Si", 0.1667, 0.6667, 0.4534], ["Si", 0.3333, 0.0, 0.4534], ["Si", 0.1667, 0.1667, 0.4534], ["Si", 0.3333, 0.5, 0.4534], ["Si", 0.5, 0.8333, 0.4534], ["Si", 0.5, 0.3333, 0.4534], ["Si", 0.6667, 0.6667, 0.4534], ["Si", 0.8333, 0.0, 0.4534], ["Si", 0.6667, 0.1667, 0.4534], ["Si", 0.8333, 0.5, 0.4534], ["Si", 0.0, 0.8333, 0.4534], ["Si", 0.0, 0.3333, 0.4534], ["C", 1.0, 0.5, 0.4392], ["C", 0.1667, 0.8333, 0.4392], ["C", 0.0, 0.0, 0.4392], ["C", 0.1667, 0.3333, 0.4392], ["C", 0.3333, 0.6667, 0.4392], ["C", 0.3333, 0.1667, 0.4392], ["C", 0.5, 0.5, 0.4392], ["C", 0.6667, 0.8333, 0.4392], ["C", 0.5, 1.0, 0.4392], ["C", 0.6667, 0.3333, 0.4392], ["C", 0.8333, 0.6667, 0.4392], ["C", 0.8333, 0.1667, 0.4392], ["Si", 1.0, 0.5, 0.3959], ["Si", 0.1667, 0.8333, 0.3959], ["Si", 0.0, 0.0, 0.3959], ["Si", 0.1667, 0.3333, 0.3959], ["Si", 0.3333, 0.6667, 0.3959], ["Si", 0.3333, 0.1667, 0.3959], ["Si", 0.5, 0.5, 0.3959], ["Si", 0.6667, 0.8333, 0.3959], ["Si", 0.5, 1.0, 0.3959], ["Si", 0.6667, 0.3333, 0.3959], ["Si", 0.8333, 0.6667, 0.3959], ["Si", 0.8333, 0.1667, 0.3959], ["C", 0.1667, 0.6667, 0.3815], ["C", 0.3333, 0.0, 0.3815], ["C", 0.1667, 0.1667, 0.3815], ["C", 0.3333, 0.5, 0.3815], ["C", 0.5, 0.8333, 0.3815], ["C", 0.5, 0.3333, 0.3815], ["C", 0.6667, 0.6667, 0.3815], ["C", 0.8333, 0.0, 0.3815], ["C", 0.6667, 0.1667, 0.3815], ["C", 0.8333, 0.5, 0.3815], ["C", 0.0, 0.8333, 0.3815], ["C", 0.0, 0.3333, 0.3815], ["H", 0.1667, 0.6667, 0.3571], ["H", 0.3333, 0.0, 0.3571], ["H", 0.1667, 0.1667, 0.3571], ["H", 0.3333, 0.5, 0.3571], ["H", 0.5, 0.8333, 0.3571], ["H", 0.5, 0.3333, 0.3571], ["H", 0.6667, 0.6667, 0.3571], ["H", 0.8333, 0.0, 0.3571], ["H", 0.6667, 0.1667, 0.3571], ["H", 0.8333, 0.5, 0.3571], ["H", 0.0, 0.8333, 0.3571], ["H", 0.0, 0.3333, 0.3571], ["Si", 0.9922, 0.4936, 0.001], ["Si", 0.1625, 0.8222, 0.0004], ["Si", 0.9994, 0.9964, 0.9994], ["Si", 0.1641, 0.332, 0.9996], ["Si", 0.3317, 0.6619, 0.9996], ["Si", 0.3284, 0.1601, 0.0007], ["Si", 0.4962, 0.4982, 0.9991], ["Si", 0.6678, 0.8348, 0.9998], ["Si", 0.4973, 0.9972, 0.9995], ["Si", 0.663, 0.3291, 0.999], ["Si", 0.8304, 0.666, 0.9988], ["Si", 0.8308, 0.1662, 0.9986], ["C", 0.164, 0.6591, 0.0144], ["C", 0.3288, 0.9942, 0.0141], ["C", 0.1643, 0.1643, 0.0138], ["C", 0.3318, 0.4977, 0.0142], ["C", 0.4982, 0.8307, 0.0134], ["C", 0.4963, 0.33, 0.0131], ["C", 0.6635, 0.665, 0.0135], ["C", 0.8341, 1.0, 0.0134], ["C", 0.6636, 0.1643, 0.014], ["C", 0.8277, 0.4976, 0.0138], ["C", 0.9985, 0.8295, 0.014], ["C", 0.9976, 0.3304, 0.0143], ["Si", 0.1663, 0.6651, 0.0576], ["Si", 0.3324, 0.999, 0.0574], ["Si", 0.166, 0.1661, 0.0573], ["Si", 0.3332, 0.4998, 0.0574], ["Si", 0.4997, 0.8327, 0.0571], ["Si", 0.4995, 0.3328, 0.0571], ["Si", 0.6659, 0.6662, 0.057], ["Si", 0.8337, 0.0003, 0.057], ["Si", 0.6663, 0.1665, 0.0571], ["Si", 0.8319, 0.4994, 0.0572], ["Si", 0.9995, 0.8325, 0.0572], ["Si", 0.9996, 0.3326, 0.0573], ["C", 0.1667, 0.5, 0.0718], ["C", 0.3333, 0.8333, 0.0718], ["C", 0.1667, 1.0, 0.0718], ["C", 0.3333, 0.3333, 0.0718], ["C", 0.5, 0.6667, 0.0718], ["C", 0.5, 0.1667, 0.0718], ["C", 0.6667, 0.5, 0.0718], ["C", 0.8333, 0.8333, 0.0718], ["C", 0.6667, 1.0, 0.0718], ["C", 0.8333, 0.3333, 0.0718], ["C", 0.0, 0.6667, 0.0718], ["C", 0.0, 0.1667, 0.0718], ["Si", 0.1667, 0.5, 0.115], ["Si", 0.3333, 0.8333, 0.115], ["Si", 0.1667, 1.0, 0.115], ["Si", 0.3333, 0.3333, 0.115], ["Si", 0.5, 0.6667, 0.115], ["Si", 0.5, 0.1667, 0.115], ["Si", 0.6667, 0.5, 0.115], ["Si", 0.8333, 0.8333, 0.115], ["Si", 0.6667, 1.0, 0.115], ["Si", 0.8333, 0.3333, 0.115], ["Si", 0.0, 0.6667, 0.115], ["Si", 0.0, 0.1667, 0.115], ["C", 0.1667, 0.6667, 0.1294], ["C", 0.3333, 0.0, 0.1294], ["C", 0.1667, 0.1667, 0.1294], ["C", 0.3333, 0.5, 0.1294], ["C", 0.5, 0.8333, 0.1294], ["C", 0.5, 0.3333, 0.1294], ["C", 0.6667, 0.6667, 0.1294], ["C", 0.8333, 0.0, 0.1294], ["C", 0.6667, 0.1667, 0.1294], ["C", 0.8333, 0.5, 0.1294], ["C", 0.0, 0.8333, 0.1294], ["C", 0.0, 0.3333, 0.1294], ["Si", 0.1667, 0.6667, 0.1726], ["Si", 0.3333, 0.0, 0.1726], ["Si", 0.1667, 0.1667, 0.1726], ["Si", 0.3333, 0.5, 0.1726], ["Si", 0.5, 0.8333, 0.1726], ["Si", 0.5, 0.3333, 0.1726], ["Si", 0.6667, 0.6667, 0.1726], ["Si", 0.8333, 0.0, 0.1726], ["Si", 0.6667, 0.1667, 0.1726], ["Si", 0.8333, 0.5, 0.1726], ["Si", 0.0, 0.8333, 0.1726], ["Si", 0.0, 0.3333, 0.1726], ["C", 1.0, 0.5, 0.1868], ["C", 0.1667, 0.8333, 0.1868], ["C", 0.0, 0.0, 0.1868], ["C", 0.1667, 0.3333, 0.1868], ["C", 0.3333, 0.6667, 0.1868], ["C", 0.3333, 0.1667, 0.1868], ["C", 0.5, 0.5, 0.1868], ["C", 0.6667, 0.8333, 0.1868], ["C", 0.5, 1.0, 0.1868], ["C", 0.6667, 0.3333, 0.1868], ["C", 0.8333, 0.6667, 0.1868], ["C", 0.8333, 0.1667, 0.1868], ["Si", 1.0, 0.5, 0.2301], ["Si", 0.1667, 0.8333, 0.2301], ["Si", 0.0, 0.0, 0.2301], ["Si", 0.1667, 0.3333, 0.2301], ["Si", 0.3333, 0.6667, 0.2301], ["Si", 0.3333, 0.1667, 0.2301], ["Si", 0.5, 0.5, 0.2301], ["Si", 0.6667, 0.8333, 0.2301], ["Si", 0.5, 1.0, 0.2301], ["Si", 0.6667, 0.3333, 0.2301], ["Si", 0.8333, 0.6667, 0.2301], ["Si", 0.8333, 0.1667, 0.2301], ["C", 0.1667, 0.6667, 0.2445], ["C", 0.3333, 0.0, 0.2445], ["C", 0.1667, 0.1667, 0.2445], ["C", 0.3333, 0.5, 0.2445], ["C", 0.5, 0.8333, 0.2445], ["C", 0.5, 0.3333, 0.2445], ["C", 0.6667, 0.6667, 0.2445], ["C", 0.8333, 0.0, 0.2445], ["C", 0.6667, 0.1667, 0.2445], ["C", 0.8333, 0.5, 0.2445], ["C", 0.0, 0.8333, 0.2445], ["C", 0.0, 0.3333, 0.2445], ["H", 0.1667, 0.6667, 0.2689], ["H", 0.3333, 0.0, 0.2689], ["H", 0.1667, 0.1667, 0.2689], ["H", 0.3333, 0.5, 0.2689], ["H", 0.5, 0.8333, 0.2689], ["H", 0.5, 0.3333, 0.2689], ["H", 0.6667, 0.6667, 0.2689], ["H", 0.8333, 0.0, 0.2689], ["H", 0.6667, 0.1667, 0.2689], ["H", 0.8333, 0.5, 0.2689], ["H", 0.0, 0.8333, 0.2689], ["H", 0.0, 0.3333, 0.2689], ["O", 0.322, 0.15, 0.9615], ["O", 0.8372, 0.1557, 0.8431], ["O", 0.6509, 0.1762, 0.9032], ["Sc", 0.4932, 0.6627, 0.6933], ["Sc", 0.14, 0.1489, 0.7588], ["Sc", 0.0111, 0.2198, 0.6939], ["O", 0.9711, 0.1501, 0.7839], ["O", 0.0165, 0.5308, 0.6644], ["Sc", 0.1422, 0.008, 0.8696], ["Sc", 0.6755, 0.303, 0.7572], ["Sc", 0.3865, 0.0508, 0.7436], ["O", 0.3295, 0.1679, 0.843], ["O", 0.3304, 0.6555, 0.961], ["O", 0.1837, 0.2044, 0.8989], ["O", 0.4942, 0.5038, 0.6635], ["O", 0.1539, 0.3318, 0.8494], ["O", 0.3145, 0.0142, 0.9052], ["O", 0.3404, 0.669, 0.6635], ["O", 0.3157, 0.314, 0.7797], ["Sc", 0.835, 0.4996, 0.8102], ["Sc", 0.9758, 0.6017, 0.8741], ["O", 0.3396, 0.8401, 0.7865], ["N", 0.6734, 0.3532, 0.6693], ["Sc", 0.1753, 0.6575, 0.807], ["Sc", 0.6707, 0.9928, 0.876], ["Sc", 0.337, 0.4845, 0.7544], ["O", 0.5057, 0.0097, 0.6644], ["O", 0.6758, 0.8444, 0.962], ["O", 0.8346, 0.821, 0.7877], ["O", 0.8289, 0.1789, 0.962], ["N", 0.7977, 0.4804, 0.9008], ["Sc", 0.6265, 0.3256, 0.8774], ["Sc", 0.01, 0.2312, 0.8844], ["Sc", 0.8329, 0.3216, 0.9323], ["Sc", 0.0102, 0.4108, 0.7497], ["O", 0.2697, 0.1449, 0.7226], ["N", 0.6723, 0.471, 0.7784], ["O", 0.2244, 0.8728, 0.7194], ["Sc", 0.2072, 0.6947, 0.6932], ["Sc", 0.6871, 0.6589, 0.757], ["Sc", 0.4942, 0.3471, 0.8048], ["O", 0.6731, 0.3259, 0.8342], ["O", 0.8439, 0.3259, 0.7866], ["O", 0.1739, 0.834, 0.6625], ["O", 0.4908, 0.5041, 0.7225], ["O", 0.0084, 0.988, 0.9617], ["N", 0.014, 0.665, 0.7877], ["Sc", 0.1876, 0.0044, 0.6874], ["Sc", 0.5177, 0.7315, 0.9329], ["O", 0.8382, 0.2442, 0.7255], ["O", 0.0154, 0.5048, 0.8377], ["Sc", 0.04, 0.7515, 0.7455], ["O", 0.0292, 0.5738, 0.7229], ["O", 0.1588, 0.7982, 0.9629], ["O", 0.4806, 0.335, 0.9084], ["O", 0.1663, 0.7, 0.8985], ["Sc", 0.3402, 0.8747, 0.8792], ["Sc", 0.8428, 0.8829, 0.9281], ["O", 0.9781, 0.4881, 0.9634], ["Sc", 0.1509, 0.9435, 0.9375], ["O", 0.1352, 0.3371, 0.7318], ["O", 0.1704, 0.9805, 0.7793], ["N", 0.6611, 0.6929, 0.9085], ["Sc", 0.6594, 0.1431, 0.8153], ["Sc", 0.3121, 0.3093, 0.9375], ["Sc", 0.4946, 0.139, 0.934], ["O", 0.6742, 0.9869, 0.7873], ["O", 0.5022, 0.0062, 0.8462], ["O", 0.0253, 0.3966, 0.909], ["Sc", 0.8308, 0.8453, 0.6957], ["Sc", 0.4868, 0.8188, 0.7596], ["O", 0.0015, 0.9853, 0.8393], ["O", 0.5467, 0.237, 0.7209], ["O", 0.863, 0.662, 0.8435], ["O", 0.8462, 0.0435, 0.9022], ["Sc", 0.4703, 0.3385, 0.6931], ["O", 0.3371, 0.1696, 0.6628], ["O", 0.8335, 0.1684, 0.6655], ["O", 0.6677, 0.8227, 0.7279], ["O", 0.1763, 0.3377, 0.9624], ["O", 0.1594, 0.4834, 0.785], ["O", 0.8404, 0.6888, 0.6623], ["O", 0.8236, 0.672, 0.9615], ["O", 0.4898, 0.8454, 0.9002], ["Sc", 0.3358, 0.0056, 0.8119], ["O", 0.5635, 0.0117, 0.7335], ["O", 0.1838, 0.8541, 0.8442], ["O", 0.4999, 0.6501, 0.7763], ["O", 0.5258, 0.4738, 0.8478], ["Sc", 0.9998, 0.8298, 0.8109], ["O", 0.6635, 0.8172, 0.6651], ["Sc", 0.783, 0.0439, 0.7467], ["Sc", 0.0187, 0.3192, 0.8156], ["Sc", 0.6531, 0.1584, 0.6912], ["O", 0.1617, 0.3254, 0.6639], ["O", 0.4888, 0.4937, 0.9607], ["Sc", 0.8562, 0.5466, 0.6887], ["Sc", 0.6765, 0.5277, 0.932], ["O", 0.0106, 0.0012, 0.6651], ["O", 0.4898, 0.9991, 0.9625], ["O", 0.6841, 0.848, 0.8483], ["O", 0.6569, 0.327, 0.9605], ["O", 0.3492, 0.6704, 0.725], ["O", 0.0081, 0.8775, 0.9041], ["Sc", 0.1445, 0.5911, 0.9361], ["Sc", 0.8255, 0.972, 0.8146], ["N", 0.5041, 0.1607, 0.7856], ["Sc", 0.6876, 0.6731, 0.8617], ["Sc", 0.3313, 0.3308, 0.864], ["N", 0.8538, 0.6994, 0.7227], ["O", 0.952, 0.0413, 0.7222]]}, "definitions": "The barrier for holes is the channel's valence edge less the insulator's, and that for electrons is the insulator's conduction edge less the channel's. By our own rule, the glass's valence edge passes over one filled level for every 20 anions, which in oxides usually puts it 0.2 to 0.7 eV under the highest, and with nitrogen can put it further. Its conduction edge passes over up to as many empty levels that are spread over fewer than ten atoms.", "run_times": ["r²SCAN and HSE06 on the channel's crystal (8 atoms): 8 s on 16 vCPUs (Intel Xeon).", "melt, quench and vibrations of the glass with PET-MAD, 6 runs (107 atoms): 2,250 to 2,379 s each on 4 vCPUs (AMD EPYC).", "r²SCAN relaxation of the glass in the DFT code, 6 runs (107 atoms): 133 to 619 s each on 16 vCPUs (AMD EPYC, Intel Xeon).", "levels of the glass in the DFT code, once with HSE06 and twice with dielectric-dependent PBE0, 6 runs (107 atoms): 190 to 621 s each on 16 vCPUs (AMD EPYC, Intel Xeon).", "melt and quench of the insulator on the channel with PET-MAD, 10 runs (279 atoms): 700 to 2,378 s each on 16 vCPUs (AMD EPYC, Intel Xeon).", "r²SCAN relaxation of the stack in the DFT code, 10 runs (375 atoms): 166 to 859 s each on 16 vCPUs (AMD EPYC, Intel Xeon)."]}